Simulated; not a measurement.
{"formula": "SrAu2As4", "space_group": "Fddd", "property": "band gap", "method": {"name": "HSE06, without phonons or spin–orbit coupling, but for the values that name the coupling", "program": "dft", "known_error": "In our tests on 27 semiconductors to which it gave under 1 eV, HSE06 missed the measured gap by 0.2 eV on average."}, "notes": ["The change that spin–orbit coupling makes to the gap is from HSE06 made self-consistent with it.", "In our tests on 16 gaps under 4 eV, HSE06 with the coupling was 0.2 eV narrower than measured on average, and it can be 1 eV narrower in an ionic crystal.", "Coordinates of k are in the reciprocal axes of the conventional cell."], "caution": "The crystal's structure or ground state is in some doubt; see the notes after the results.", "values": {"band_gap_eV": 0.17, "gap_type": "indirect", "valence_top_at": "zone-boundary point k = (0.5, 0.5, 0.5)", "conduction_bottom_at": "Γ", "least_direct_gap_eV": 0.9, "least_direct_gap_at": "Γ", "band_gap_with_spin_orbit_eV": 0.24, "least_direct_gap_with_spin_orbit_eV": 0.89}, "structure": {"origin_choice": 2, "cell": {"a": 6.34, "b": 9.477, "c": 22.611}, "sites": [["Sr", "8a", 0.125, 0.125, 0.125], ["Au", "16g", 0.125, 0.125, 0.2989], ["As", "32h", 0.0426, 0.0067, 0.5526]], "relaxed_in": "r²SCAN+rVV10", "starting_structure": "a calculated one, made by putting other elements into a structure from the Materials Project or the Crystallography Open Database and relaxing it with the learned potential PET-OMat"}, "ground_state": {"method": "r²SCAN+rVV10", "program": "dft", "energy_above_hull_meV_per_atom": 44, "band_gap_eV": 0.0, "band_gap_with_spin_orbit_eV": 0.0, "magnetic_order": "none"}, "notes_on_the_results": {"notes": ["The remaining notes are on the crystal's structure and ground state.", "The ground state's bands, in r²SCAN+rVV10, touch or overlap only slightly, and that functional can close a real gap."]}, "run_times": {"this_property": ["HSE06 single point with band energies, 6 runs (14 atoms): from 26 s (32 k-points, bands at 6 k-points) to 93 s (63 k-points, bands at 7 k-points) on 16 vCPUs, summing to 4.8 min.", "HSE06+SOC single point with band energies, 2 runs (14 atoms, 32 k-points): 4.7 min (bands at 1 k-point) and 7.1 min (bands at 4 k-points) on 16 vCPUs (Intel Xeon).", "Together these used 4.4 vCPU-hours."]}}